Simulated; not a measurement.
{"formula": "TaVFe2Sb2", "space_group": "Pm", "property": "magnetic ordering temperature, exchange couplings and magnons", "method": {"name": "r²SCAN linear response, with a classical Monte Carlo", "program": "The DFT code and UppASD 6.0.2"}, "notes": ["These values belong to the calculated collinear order, which may well not be the real one, and another order would have others.", "The spins are turned slightly, with all the electrons free to relax, and the energy is mapped on E = −Σ J e·e over pairs of unit vectors, so a positive J favours parallel spins.", "The model leaves out anisotropy, which can hold a collinear order against a small gain.", "The Curie–Weiss temperature is much rougher than an ordering temperature, and can have the wrong sign where couplings compete.", "A coupling's neighbours are the number of such pairs that an atom of its first site has, on average.", "An element's sites are numbered as they come in the structure.", "The values leave out spin–orbit coupling.", "The remaining notes are on the crystal's structure and ground state.", "r²SCAN puts the magnetic metals Cr, Fe and Co too low in energy beside many of their compounds, so one that has been made can seem unstable, most of all where that element is among its competing phases.", "r²SCAN's large moments can open a gap in a chalcogenide or pnictide of Fe, Co or Ni that is really a metal, as FeSe is, though a real gap may also be over twice as wide.", "r²SCAN can choose the wrong magnetic order, or give one to a crystal that really has none."], "caution": "Some of these results are doubtful; see the notes after them.", "values": {"curie_temperature_K": null, "mean_field_temperature_K": null, "curie_weiss_temperature_K": -2360, "model_keeps_the_order": false, "magnon_bandwidth_meV": null, "mean_spins_by_hirshfeld_partitioning_μB": {"V1": 1.13, "V2": 1.12, "V3": 0.88, "V4": 1.12, "Fe1": 0.26, "Fe2": 0.66, "Fe3": 0.96, "Fe4": 0.69, "Fe5": 0.7, "Fe7": 1.36}, "chief_couplings": [{"pair": "V1–Fe1", "distance_Å": 2.5, "neighbours": 1, "spins": "opposed", "J_meV": -29.1}, {"pair": "V2–Fe5", "distance_Å": 2.5, "neighbours": 1, "spins": "opposed", "J_meV": -74.9}, {"pair": "V1–Fe3", "distance_Å": 2.52, "neighbours": 1, "spins": "opposed", "J_meV": -90.9}, {"pair": "V4–Fe4", "distance_Å": 2.52, "neighbours": 2, "spins": "opposed", "J_meV": -72.0}, {"pair": "V4–Fe5", "distance_Å": 2.52, "neighbours": 1, "spins": "opposed", "J_meV": -73.1}, {"pair": "V2–Fe7", "distance_Å": 2.52, "neighbours": 1, "spins": "opposed", "J_meV": -130.4}, {"pair": "V2–Fe2", "distance_Å": 2.53, "neighbours": 2, "spins": "opposed", "J_meV": -67.9}, {"pair": "V3–Fe3", "distance_Å": 2.54, "neighbours": 2, "spins": "opposed", "J_meV": -54.5}, {"pair": "V1–Fe7", "distance_Å": 2.54, "neighbours": 2, "spins": "opposed", "J_meV": -124.0}, {"pair": "V4–Fe7", "distance_Å": 2.55, "neighbours": 1, "spins": "opposed", "J_meV": -126.2}, {"pair": "V2–V3", "distance_Å": 7.17, "neighbours": 2, "spins": "parallel", "J_meV": 2.1}, {"pair": "V2–V3", "distance_Å": 7.17, "neighbours": 2, "spins": "parallel", "J_meV": -1.7}, {"pair": "Fe7–Fe7", "distance_Å": 4.15, "neighbours": 2, "spins": "parallel", "J_meV": -38.7}]}, "structure": {"cell": {"a": 8.281, "b": 4.146, "c": 12.423, "beta": 109.47}, "sites": [["Ta", "1a", 0, 0, 0], ["Ta", "1a", 0.2502, 0, 0.4991], ["Ta", "1a", 0.5015, 0, 0.0007], ["Ta", "1b", 0.1247, 0.5, 0.7488], ["V", "1a", 0.7513, 0, 0.5008], ["V", "1b", 0.3756, 0.5, 0.2511], ["V", "1b", 0.6272, 0.5, 0.7511], ["V", "1b", 0.876, 0.5, 0.25], ["Fe", "1a", 0.0594, 0, 0.6228], ["Fe", "1a", 0.3145, 0, 0.1272], ["Fe", "1a", 0.5661, 0, 0.6255], ["Fe", "1a", 0.814, 0, 0.1279], ["Fe", "1b", 0.188, 0.5, 0.3728], ["Fe", "1b", 0.4405, 0.5, 0.8739], ["Fe", "1b", 0.687, 0.5, 0.3751], ["Fe", "1b", 0.9344, 0.5, 0.8739], ["Sb", "1a", 0.1259, 0, 0.2499], ["Sb", "1a", 0.3788, 0, 0.7491], ["Sb", "1a", 0.6264, 0, 0.2525], ["Sb", "1a", 0.872, 0, 0.7485], ["Sb", "1b", 0.2516, 0.5, 0.0018], ["Sb", "1b", 0.5037, 0.5, 0.5007], ["Sb", "1b", 0.7511, 0.5, 0.0015], ["Sb", "1b", 0.9964, 0.5, 0.497]], "relaxed_in": "r²SCAN", "starting_structure": "a calculated one from the Open Quantum Materials Database"}, "ground_state": {"method": "r²SCAN", "program": "dft", "energy_above_hull_meV_per_atom": 48, "magnetic_order": "ferrimagnetic", "kind_of_order_is_decided_in_this_method": null}, "notes_on_the_results": {"notes": ["In this calculation it is an insulator, with a gap of 0.14 eV. That is judged on a k-mesh, between whose points so narrow a gap may close. The moments on Ta1 (0.15 μB), Ta2 (0.21 μB), Ta3 (0.14 μB), Fe6 (0.17 μB) and Fe8 (0.23 μB) count as induced, and not as spins. Induced moments are by Hirshfeld's partitioning. The spins of V1, V2, V3, V4, Fe1, Fe2, Fe3, Fe4, Fe5 and Fe7 are given the atoms' own moments, by Hirshfeld's partitioning, since the DFT code's figure for the moment that turns with each is much smaller, or of the other sign. The magnons depend on that choice, and are rough.", "All of one atom's couplings add up to: V1 +278, V2 +283, V3 +81.8, V4 +279, Fe1 +11.7, Fe2 +70.0, Fe3 +135, Fe4 +78.3, Fe5 +78.9, Fe7 +304 meV. In such a sum each counts as positive where it favours this order. The model fades them out between 7 and 14 Å, and each sum is of the faded ones, though the chief couplings are given whole. Couplings that aren't listed change these sums markedly. In the model, parallel spins lie 331 meV per spin above this order, with the structure held.", "Cooled in UppASD, the model ends in another collinear order, 0.34 meV per spin below this order. That gain is 0.4% of the cooled state's energy. In that state the V3–V4 pairs at 5.84 Å that are parallel in this order have a mean cosine of −1.00, and the V3–Fe2 pairs at 6.39 Å that are opposed in this order have a mean cosine of +1.00.", "In a classical Monte Carlo (UppASD) the cooled state orders at 155 K, against 957 K in mean field. Since that state isn't the collinear order that was calculated, neither of its temperatures is given as a value. Many other orders have almost the same energy, and the order in which the simulated sample began may only be frozen in, so the Monte Carlo's figure is an upper bound. In a ferrimagnet the Curie–Weiss temperature describes only the susceptibility far above the transition, and says little about the transition itself.", "The response is on a k-mesh of 80 points, with a smearing of 0.05 eV. The DFT code warned that this smearing is too wide for a gap on that mesh, so the couplings may be far from those at 0 K.", "With the same couplings, quantum spins that all had one S would have mean-field and Curie–Weiss temperatures (S + 1)/S times as large as these classical ones. But the model's moments differ in size, and if the real spins do too, no such factor holds.", "For Cr, Mn, Fe and Ni, r²SCAN's couplings are usually too strong (judging by Alaei et al., arXiv:2504.15764). Classical spins order too low, which partly hides that in the temperature.", "The remaining notes are on the crystal's structure and ground state.", "Whether the kind of order is decided isn't given, since it didn't pass our checks.", "The ground state's band edges weren't searched for again with spin–orbit coupling, so its gap with that may be too wide."]}, "run_times": {"this_property": ["r²SCAN single point (24 atoms, 48 k-points, spin-polarised, light settings): 38 s on 16 vCPUs (AMD EPYC).", "r²SCAN single point with exchange couplings (24 atoms, 80 k-points, spin-polarised): 18 min on 16 vCPUs (Intel Xeon).", "UppASD, classical Heisenberg Monte Carlo temperature scan with the model's ground state and spin waves (10 spins and 1,446 couplings per cell, supercells of some thousands of spins): 10 min on 2 vCPUs (AMD EPYC).", "Together these used 5.4 vCPU-hours."]}}